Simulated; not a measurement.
{"formula": "RbSn2Cl5", "space_group": "I4/mcm", "property": "electronic permittivity and Born charges", "method": {"name": "HSE06 perturbation theory, with the ions held, on the structure from r²SCAN+rVV10", "program": "dft", "known_error": "In our tests of HSE06 on 19 crystals without moments, the electronic permittivity was typically 2% from the measured one, and at worst 35% too low."}, "notes": ["The indices and the reflectance, at normal incidence, hold well below the gap and above the vibrations, and the polarisability is by Clausius and Mossotti's relation. A single permittivity is a mean over directions, and the single index and the reflectance follow from the mean electronic permittivity. The principal indices are listed lowest first, and the birefringence is their spread.", "Tensors have x along a and y in the plane of a and b, and a Born tensor is that of the atom at its site's listed position, with a row for each direction of the field. An element's sites are numbered in the structure's order.", "The structure's stability wasn't tested in HSE06.", "The values leave out spin–orbit coupling.", "The remaining notes are on the crystal's structure and ground state.", "The gap of a halide in r²SCAN+rVV10 is typically 25 to 35% too narrow, by our tests."], "caution": "Some of these results are doubtful; see the notes after them.", "values": {"electronic_permittivity": 3.82, "refractive_index": 1.95, "principal_refractive_indices": [1.79, 2.03, 2.03], "birefringence": 0.24, "reflectance_below_the_gap": 0.104, "electronic_polarisability_Å3_per_formula_unit": 25.9, "electronic_permittivity_tensor": [[4.12, 0, 0], [0, 4.12, 0], [0, 0, 3.21]], "born_charges_e": [{"site": "Rb", "mean": 1.34, "tensor": [[1.2, 0, 0], [0, 1.2, 0], [0, 0, 1.61]]}, {"site": "Sn", "mean": 3.21, "tensor": [[3.73, -0.07, 0], [-0.07, 3.73, 0], [0, 0, 2.18]]}, {"site": "Cl1", "mean": -2.0, "tensor": [[-2.74, 0.25, 0], [-0.25, -2.74, 0], [0, 0, -0.53]]}, {"site": "Cl2", "mean": -1.44, "tensor": [[-1.48, -0.28, -0.3], [-0.28, -1.48, -0.3], [-0.2, -0.2, -1.36]]}]}, "structure": {"cell": {"a": 7.99, "c": 14.056}, "sites": [["Rb", "4a", 0, 0, 0.25], ["Sn", "8h", 0.1751, 0.6751, 0], ["Cl", "4c", 0, 0, 0], ["Cl", "16l", 0.1669, 0.6669, 0.3665]], "relaxed_in": "r²SCAN+rVV10", "starting_structure": "a calculated one from the Materials Cloud three-dimensional crystals database, as copied in the data set Massive Atomic Diversity"}, "ground_state": {"method": "r²SCAN+rVV10", "program": "dft", "energy_above_hull_meV_per_atom": 0, "magnetic_order": "none"}, "notes_on_the_results": {"notes": ["Those differ slightly, which adds to the error of any difference between the runs, and can by itself fail a check.", "The field's k-mesh was a little too coarse. So HSE06's response is corrected by two thirds of the change that r²SCAN shows from that mesh to a converged one, since HSE06's electronic permittivity changed by about that share in our tests. Uncorrected, the mean electronic permittivity is 3.77."]}, "run_times": {"this_property": ["HSE06 single point (16 atoms, 9 k-points): 11 s on 16 vCPUs (AMD EPYC).", "HSE06 DFPT permittivity and Born charges with their ground state (16 atoms, 9 k-points): 6.0 min on 16 vCPUs (AMD EPYC).", "r²SCAN DFPT permittivity and Born charges with their ground state (16 atoms, 9 k-points): 96 s on 4 vCPUs (AMD EPYC).", "r²SCAN DFPT permittivity and Born charges with their ground state (16 atoms, 3×3×3 k-mesh, further k-points of its own for the field's response): 33 s on 16 vCPUs (AMD EPYC).", "Together these used 1.9 vCPU-hours."]}}